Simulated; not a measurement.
{"property": "hyperfine couplings of a paramagnetic defect, as ESR and ENDOR would see them", "host": "β-Ga₂O₃", "formula": "Ga2O3", "defect": "Be on a site of Ga next to Zn on a site of Ga", "symbol": "Be_Ga–Zn_Ga", "charge": -1, "spin_S": "1/2", "lies_on": "site 1 of Ga's 2 kinds (4 O at a mean 1.84 Å in the crystal) and site 2 of Ga's 2 kinds (6 O at a mean 2.00 Å in the crystal)", "method": "Every coupling is calculated by DFT, and not measured, in the plane-wave PAW program VASP 6.6.1 (a patched build), with the tensors as in Szász, Hornos, Marsman and Gali (Phys. Rev. B 88, 075202). Each is under its method's name: the screened hybrid HSE06; DD-PBE0, an unscreened hybrid with a share of 1/ε∞ = 0.265 of exact exchange (with ε∞ from r²SCAN in our DFT code); the meta-GGA r²SCAN; or the GGA PBEsol. With less exact exchange a trapped carrier tends to spread further. The cell has 170 sites, on r²SCAN's lattice from our DFT code, with the Γ point alone, a cutoff of 405 eV and the PAW files Be_sv, Ga_d_GW, O and Zn_GW. The starting structure and the spin came from an earlier search over sites, shapes and spins, in r²SCAN and HSE06 in our DFT code. HSE06 relaxed it at that spin, aiming at forces under 0.05 eV/Å. Each method was then made self-consistent at that one structure and spin, from HSE06's orbitals. The contact term includes VASP's perturbative term for the core's polarisation at O, which VASP finds with a GGA's potential in every method. It leaves out the frozen core's polarisation at Ga and Zn. The calculation is scalar-relativistic, with no spin–orbit coupling, and so has no g shift and no orbital term. It has no vibrations either. Nuclear spins, moments and abundances are from EasySpin's table, after Stone (IAEA INDC(NDS)-0658 and 0650). For Zn the quadrupole moment is from Stone's later table (INDC(NDS)-0833).", "lab_check": "For nuclei other than transition-metal guests' own, the method passed its check against 73 measured couplings of 45 centres: HSE06's median error in a coupling's size was 7%, with 65 within 30%. DD-PBE0's was 7%, r²SCAN's 10% and PBEsol's 19%. HSE06's median error in 16 measured quadrupole couplings' sizes was 8%, and 58 of 71 centres had the point group of their source's model. Signs weren't checked, and many of the measured values were read from abstracts or from others' tables. Another 8 measured centres have no finished calculation.", "known_error": "In tests in HSE06 on a few centres, the largest coupling of the atom with the most spin changed by up to 7% in a cell twice as large (5 centres, in SiC, AlN, Si₃N₄ and HfO₂), by up to 3% with a higher cutoff and finer grids (9 centres), and by under 1% when relaxed further (10). In the first two of those tests, weaker couplings changed by up to 11% and 6%. All of those were at the Γ point. For five more centres in smaller cells of InGaZnO₄, In₂O₃ and ZnO, three of them at a mean-value point, the higher cutoff and finer grids changed none by over 4%. In narrower gaps the spin reaches further, and the errors are larger: for Se⁺ in Si, in PBEsol, 512 sites on a mesh changed the nearest Si's coupling by about 20%, and a weaker one by over a factor of two. Each PAW file was tested on a few small radicals or free ions, against all-electron X2C in PySCF in the same functional, with the coupling's operator by our own code. Each isotope below has VASP's error in a for the worst test with s-like spin, and for the worst with pure p or d spin, whose a comes from polarisation alone, where there was such a test. Those errors are percentages of the all-electron HSE06 value, and a positive one lies on the side away from zero. With p or d spin, much of r²SCAN's and PBEsol's difference from HSE06 in a is this error in the core's treatment, so b and the atoms' spins compare the functionals more fairly. The field gradients weren't tested in that way. Quadrupole couplings of B, Zn, Ga, Ge and In may be somewhat off. Searching 61 defects again, with three times the random moves, found a lower state at 7 of their 183 stable charges (4%).", "definitions": "Couplings are for H = S·A·I, with the state's whole spin S, and include the sign of the isotope's magnetic moment. The isotropic part a is the contact term. The axial part b is half of the dipolar principal value of largest size, so an axial tensor has a + 2b along its axis and a − b across it. At g = 2, 28.0 MHz splits a line by 1 mT. Vzz is the electric field gradient's principal value of largest size, and η is |Vxx − Vyy|/|Vzz|. In the methods other than HSE06, b and Vzz are from the principal values whose axes lie nearest to HSE06's. An atom's spin is the net spin, in electrons, of all the space that is nearer to it than to any other atom, so a vacancy's is shared among its neighbours. The parts by angular momentum are those within its PAW sphere, which misses much of a diffuse orbital and can take in some of a neighbour's. Places are in Å from the defect's middle. They and the axes are in the Cartesian frame of the primitive cell below. A small v is a vacancy.", "notes": ["The quadrupole coupling of Be may be somewhat too large, through its PAW file.", "In r²SCAN the a of Be is a little rough. "], "structure_in_HSE06": {"in_words": "One Be lies on a 4-fold site of Ga, with 4 O at 1.62 to 1.81 Å. One Zn lies on a 6-fold site of Ga, with 6 O at 1.99 to 2.19 Å. Those two atoms are 3.51 Å apart.", "atoms_as_element_x_y_z_spin": ["Be 0.09 0.79 1.56 -0.01", "Zn -0.09 -0.79 -1.56 0.00", "O 0.97 2.14 1.66 0.02", "O 0.94 -0.59 1.62 0.02", "O -1.24 0.77 2.59 0.00", "O -0.38 0.88 -0.18 0.92", "O 1.87 -0.74 -1.24 0.01", "O -0.49 -2.35 -0.39 0.00", "O -2.04 -0.73 -2.31 0.00", "O 0.05 -2.38 -3.05 0.00", "O 0.06 0.87 -2.99 0.00"]}, "spin_on_all_atoms_by_element": {"HSE06": {"Be": -0.01, "Ga": -0.01, "O": 1.01, "Zn": 0.0}, "DD-PBE0": {"Be": -0.01, "Ga": -0.01, "O": 1.01, "Zn": 0.0}, "r²SCAN": {"Be": -0.01, "Ga": -0.01, "O": 1.01, "Zn": 0.0}, "PBEsol": {"Be": -0.01, "Ga": -0.01, "O": 1.01, "Zn": 0.01}}, "isotopes": {"⁶⁷Zn": {"I": "5/2", "γ/2π_MHz/T": 2.669, "Q_barn": 0.122, "natural_abundance_percent": 4.1, "tests_on_radicals": {"with s-like spin": {"all_electron_a_in_HSE06_MHz": 577, "VASP's_error_percent": {"HSE06": -2, "r²SCAN": -1, "PBEsol": 0}}, "VASP's_error_in_b_in_HSE06_percent": 3}}, "⁹Be": {"I": "3/2", "γ/2π_MHz/T": -5.983, "Q_barn": 0.0529, "natural_abundance_percent": 100.0, "tests_on_radicals": {"with s-like spin": {"all_electron_a_in_HSE06_MHz": -180, "VASP's_error_percent": {"HSE06": 0, "r²SCAN": -8, "PBEsol": 1}}, "VASP's_error_in_b_in_HSE06_percent": -4}}, "¹⁷O": {"I": "5/2", "γ/2π_MHz/T": -5.774, "Q_barn": -0.0256, "natural_abundance_percent": 0.038, "tests_on_radicals": {"with s-like spin": {"all_electron_a_in_HSE06_MHz": -275, "VASP's_error_percent": {"HSE06": 3, "r²SCAN": 15, "PBEsol": 6}}, "with pure p spin": {"all_electron_a_in_HSE06_MHz": -58.8, "VASP's_error_percent": {"HSE06": 5, "r²SCAN": 69, "PBEsol": 19}}, "VASP's_error_in_b_in_HSE06_percent": 2}}, "⁶⁹Ga": {"I": "3/2", "γ/2π_MHz/T": 10.248, "Q_barn": 0.171, "natural_abundance_percent": 60.108, "tests_on_radicals": {"with s-like spin": {"all_electron_a_in_HSE06_MHz": 1783, "VASP's_error_percent": {"HSE06": -1, "r²SCAN": -3, "PBEsol": 0}}, "with pure p spin": {"all_electron_a_in_HSE06_MHz": -310, "VASP's_error_percent": {"HSE06": 22, "r²SCAN": 31, "PBEsol": 5}}, "VASP's_error_in_b_in_HSE06_percent": -2}}}, "about_the_shells": "No symmetry was imposed on the runs. The approximate point group has those of the crystal's operations that keep the nearby atoms within 0.07 Å (0.2 Å in a flexible network, if its bonds match), and the main spins and their couplings within 15%, in HSE06 or on a mesh if one was run. Spins and tensors are averaged over it, since the supercell and its k-point often have less symmetry than the defect. Where they split like nuclei by more than that, the group found is too low. A shell is the nuclei of one element that lie about as far from the defect's middle and whose principal values match within about 5% of the largest, by symmetry or by chance. Its values are their mean, and its place, neighbours and axis are those of one of them. Only the defect's own atoms, those with the most spin and the most strongly coupled are given, and none that lies nearly as close to the defect's image in the next cell. The values are for one frozen structure, whose spin can be gathered on fewer atoms than ESR finds. A real centre that hops or tunnels between like distortions shows their average, and one on another of the host's sites may differ.", "approximate_point_group": "C1", "shells": [{"nucleus": "⁶⁷Zn", "count": 1, "role": "the defect's own", "place_Å": "-0.09 -0.79 -1.56", "from_the_nearest_atom_with_the_most_spin_Å": 2.19, "neighbours": "6 O at 1.99 to 2.19 Å", "spin_on_each_atom": {"HSE06": -0.001, "DD-PBE0": -0.001, "r²SCAN": 0.003, "PBEsol": 0.005}, "spin_in_its_sphere_in_HSE06": {"s": -0.002, "p": -0.003, "d": 0.005}, "isotropic_a_MHz": {"HSE06": -8.69, "DD-PBE0": -8.52, "r²SCAN": -9.67, "PBEsol": -9.8}, "axial_b_MHz": {"HSE06": -0.54, "DD-PBE0": -0.52, "r²SCAN": -0.86, "PBEsol": -0.98}, "principal_values_in_HSE06_MHz": [-9.76, -8.62, -7.68], "quadrupole_coupling_eQVzz/h_MHz": {"HSE06": 15.4, "DD-PBE0": 15.5, "r²SCAN": 15.0, "PBEsol": 13.9}, "η_in_HSE06": 0.22}, {"nucleus": "⁹Be", "count": 1, "role": "the defect's own", "place_Å": "0.09 0.79 1.56", "from_the_nearest_atom_with_the_most_spin_Å": 1.81, "neighbours": "4 O at 1.62 to 1.81 Å", "spin_on_each_atom": {"HSE06": -0.006, "DD-PBE0": -0.006, "r²SCAN": -0.008, "PBEsol": -0.007}, "spin_in_its_sphere_in_HSE06": {"s": -0.002, "p": -0.006}, "isotropic_a_MHz": {"HSE06": 3.02, "DD-PBE0": 2.99, "r²SCAN": 3.49, "PBEsol": 2.77}, "axial_b_MHz": {"HSE06": -1.31, "DD-PBE0": -1.33, "r²SCAN": -1.18, "PBEsol": -0.93}, "principal_values_in_HSE06_MHz": [4.41, 4.25, 0.39], "axis_of_b_in_HSE06": "0.19 -0.05 0.98", "quadrupole_coupling_eQVzz/h_MHz": {"HSE06": 0.8, "DD-PBE0": 0.81, "r²SCAN": 0.72, "PBEsol": 0.63}, "η_in_HSE06": 0.22}, {"nucleus": "¹⁷O", "count": 1, "role": "the one with the most spin in HSE06", "place_Å": "-0.38 0.88 -0.18", "neighbours": "1 Be at 1.81 Å, 1 Ga at 2.07 Å and 1 Zn at 2.19 Å", "spin_on_each_atom": {"HSE06": 0.919, "DD-PBE0": 0.924, "r²SCAN": 0.859, "PBEsol": 0.71}, "spin_in_its_sphere_in_HSE06": {"s": 0.013, "p": 0.723}, "isotropic_a_MHz": {"HSE06": -52.5, "DD-PBE0": -53.8, "r²SCAN": -105, "PBEsol": -28.9}, "core's_part_of_a_in_HSE06_MHz": 114, "axial_b_MHz": {"HSE06": -134, "DD-PBE0": -134, "r²SCAN": -126, "PBEsol": -103}, "principal_values_in_HSE06_MHz": [-320, 81.7, 80.4], "axis_of_b_in_HSE06": "1.00 -0.07 -0.03", "quadrupole_coupling_eQVzz/h_MHz": {"HSE06": -14.7, "DD-PBE0": -14.8, "r²SCAN": -13.6, "PBEsol": -10.1}, "η_in_HSE06": 0.26}, {"nucleus": "⁶⁹Ga", "count": 1, "place_Å": "-0.08 2.33 -1.63", "from_the_nearest_atom_with_the_most_spin_Å": 2.07, "neighbours": "6 O at 1.93 to 2.07 Å", "spin_on_each_atom": {"HSE06": -0.006, "DD-PBE0": -0.006, "r²SCAN": -0.007, "PBEsol": -0.006}, "spin_in_its_sphere_in_HSE06": {"s": -0.003, "p": -0.006}, "isotropic_a_MHz": {"HSE06": -52.9, "DD-PBE0": -52.4, "r²SCAN": -54.3, "PBEsol": -56.9}, "axial_b_MHz": {"HSE06": -0.82, "DD-PBE0": -0.83, "r²SCAN": -1.15, "PBEsol": -0.91}, "principal_values_in_HSE06_MHz": [-54.6, -52.3, -51.9], "axis_of_b_in_HSE06": "-0.29 -0.64 0.71", "quadrupole_coupling_eQVzz/h_MHz": {"HSE06": 21.6, "DD-PBE0": 21.8, "r²SCAN": 19.7, "PBEsol": 17.2}, "η_in_HSE06": 0.39}, {"nucleus": "¹⁷O", "count": 1, "place_Å": "0.97 2.14 1.66", "from_the_nearest_atom_with_the_most_spin_Å": 2.61, "neighbours": "1 Be at 1.62 Å and 2 Ga at 1.83 to 1.92 Å", "spin_on_each_atom": {"HSE06": 0.02, "DD-PBE0": 0.019, "r²SCAN": 0.032, "PBEsol": 0.064}, "spin_in_its_sphere_in_HSE06": {"s": 0.001, "p": 0.018}, "isotropic_a_MHz": {"HSE06": -2.75, "DD-PBE0": -2.82, "r²SCAN": -3.98, "PBEsol": -2.8}, "core's_part_of_a_in_HSE06_MHz": 3.02, "axial_b_MHz": {"HSE06": -3.93, "DD-PBE0": -3.75, "r²SCAN": -5.76, "PBEsol": -10.2}, "principal_values_in_HSE06_MHz": [-10.6, 1.32, 1.04], "axis_of_b_in_HSE06": "0.12 0.46 0.88", "quadrupole_coupling_eQVzz/h_MHz": {"HSE06": 5.76, "DD-PBE0": 5.77, "r²SCAN": 5.39, "PBEsol": 4.85}, "η_in_HSE06": 0.45}, {"nucleus": "¹⁷O", "count": 1, "place_Å": "0.94 -0.59 1.62", "from_the_nearest_atom_with_the_most_spin_Å": 2.68, "neighbours": "1 Be at 1.63 Å and 2 Ga at 1.84 to 1.93 Å", "spin_on_each_atom": {"HSE06": 0.018, "DD-PBE0": 0.017, "r²SCAN": 0.033, "PBEsol": 0.065}, "spin_in_its_sphere_in_HSE06": {"s": 0.001, "p": 0.017}, "isotropic_a_MHz": {"HSE06": -3.08, "DD-PBE0": -3.09, "r²SCAN": -4.77, "PBEsol": -3.57}, "core's_part_of_a_in_HSE06_MHz": 2.8, "axial_b_MHz": {"HSE06": -3.65, "DD-PBE0": -3.45, "r²SCAN": -5.79, "PBEsol": -10.3}, "principal_values_in_HSE06_MHz": [-10.4, 0.67, 0.46], "axis_of_b_in_HSE06": "0.16 -0.48 0.87", "quadrupole_coupling_eQVzz/h_MHz": {"HSE06": 5.84, "DD-PBE0": 5.84, "r²SCAN": 5.45, "PBEsol": 4.91}, "η_in_HSE06": 0.4}, {"nucleus": "⁶⁹Ga", "count": 1, "place_Å": "2.87 2.26 1.96", "from_the_nearest_atom_with_the_most_spin_Å": 4.12, "neighbours": "6 O at 1.92 to 2.09 Å", "spin_on_each_atom": {"HSE06": 0.0, "DD-PBE0": 0.0, "r²SCAN": 0.0, "PBEsol": 0.0}, "isotropic_a_MHz": {"HSE06": -3.48, "DD-PBE0": -3.37, "r²SCAN": -5.64, "PBEsol": -8.06}, "axial_b_MHz": {"HSE06": 0.23, "DD-PBE0": 0.23, "r²SCAN": 0.2, "PBEsol": 0.2}, "principal_values_in_HSE06_MHz": [-3.76, -3.66, -3.03], "axis_of_b_in_HSE06": "0.73 0.36 0.58", "quadrupole_coupling_eQVzz/h_MHz": {"HSE06": 10.8, "DD-PBE0": 10.9, "r²SCAN": 10.4, "PBEsol": 10.3}, "η_in_HSE06": 0.18}, {"nucleus": "⁶⁹Ga", "count": 1, "place_Å": "2.84 0.76 -0.95", "from_the_nearest_atom_with_the_most_spin_Å": 3.31, "neighbours": "4 O at 1.81 to 1.87 Å", "spin_on_each_atom": {"HSE06": -0.001, "DD-PBE0": -0.001, "r²SCAN": -0.001, "PBEsol": -0.001}, "isotropic_a_MHz": {"HSE06": -2.66, "DD-PBE0": -2.57, "r²SCAN": -3.11, "PBEsol": -3.62}, "axial_b_MHz": {"HSE06": 0.46, "DD-PBE0": 0.46, "r²SCAN": 0.45, "PBEsol": 0.41}, "principal_values_in_HSE06_MHz": [-3.22, -3.02, -1.75], "axis_of_b_in_HSE06": "0.97 0.00 -0.23", "quadrupole_coupling_eQVzz/h_MHz": {"HSE06": 18.2, "DD-PBE0": 18.2, "r²SCAN": 17.8, "PBEsol": 18.0}, "η_in_HSE06": 0.35}], "agreement_between_methods": {"about": "Each is against HSE06. The overlap is 1 − Σ|s − s′|/Σ(|s| + |s′|) over all atoms, and is 1 where their spins are the same. The counts and the mean are over the shells above that have a principal value of 5 MHz or more in HSE06, and the mean is of the changes' sizes, in the principal value whose axis lies nearest to that of HSE06's largest. DD-PBE0 has nearly HSE06's share of exact exchange in this host, so their agreement is little test.", "DD-PBE0": {"overlap_of_the_atoms'_spins": 0.99, "shells_with_the_same_sign_of_a": "5 of 5", "same_strongest_shell": true, "mean_change_in_the_largest_principal_value_percent": 2}, "r²SCAN": {"overlap_of_the_atoms'_spins": 0.94, "shells_with_the_same_sign_of_a": "5 of 5", "same_strongest_shell": true, "mean_change_in_the_largest_principal_value_percent": 27}, "PBEsol": {"overlap_of_the_atoms'_spins": 0.79, "shells_with_the_same_sign_of_a": "5 of 5", "same_strongest_shell": true, "mean_change_in_the_largest_principal_value_percent": 61}}, "host_crystal": {"space_group": "C2/m", "primitive_cell_Å": ["0.0000 3.0398 0.0000", "-1.3888 0.0000 5.6410", "6.1283 -1.5199 0.0022"], "supercell_matrix": [[-2, -2, -1], [-4, 1, 0], [1, -1, -2]], "nearest_image_Å": 12.6}, "run_times": ["a rough start in PBEsol or PBEsol+U, an HSE06 relaxation, and the couplings in HSE06 and then in the three other methods, in VASP (170 atoms): 13,976 s on 32 vCPUs (Intel Xeon)."]}